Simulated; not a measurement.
{"formula": "Rb4AcU3Te8", "space_group": "R-3m", "property": "relaxed structure and formation energy", "method": {"name": "r²SCAN+rVV10", "program": "dft", "known_error": "On compounds of Pa to Cm in our tests, with or without rVV10, it missed over 50 measured formation enthalpies by 0.07 to 0.08 eV per atom and 147 volumes by 2.2% on average."}, "notes": ["A learned potential took the relaxation's first steps, and DFT finished it. No distortion of lower symmetry was looked for, except any that an order of spins or orbitals brings, so the crystal may be unstable against one.", "The values with spin–orbit coupling rest on a further run, with no atom moved and the spins started along c. All the others leave it out. With Pa to Cm we haven't tested the coupling's effect on the formation energy against measurement, and it can differ much between functionals and between programs.", "The hull is built from a list of measured and predicted phases of these elements, in the same method. Most of those were relaxed by a learned potential and then loosely by DFT, which in a few left the potential's cell as it was.", "In our tests the cohesive energies of Th to Cm missed by up to 1 eV per atom.", "A label such as Rb1 counts that element's sites, in the structure's order.", "The formation energy is relative to bcc Rb, fcc Ac, α-U and trigonal Te.", "Our list of phases has no other structure of this formula, so none was compared.", "A partly filled 5f shell has several states in r²SCAN, and a calculation can end in one that is up to 0.1 eV per atom above the lowest, with another gap and another ranking of the magnetic orders.", "The moments on uranium are the spins alone, without the orbital moment, which opposes the spin and is usually as large or larger. The real moments on uranium, and their order, may be quite different, or they may vanish.", "Actinium and uranium have no stable isotopes, so this crystal is radioactive.", "Its two gaps alone don't show whether spin–orbit coupling has inverted the bands.", "With spin–orbit coupling a gap in r²SCAN+rVV10 is usually too narrow, unless the bands are inverted, so it needn't be nearer the real one than the gap without.", "r²SCAN+rVV10 can choose the wrong magnetic order, or give one to a crystal that really has none."], "caution": "Some of these results are doubtful; see the notes after them.", "values": {"formation_energy_eV_per_atom": -1.37, "energy_above_hull_meV_per_atom": 5, "cohesive_energy_eV_per_atom": 4.2, "band_gap_eV": 0.36, "density_g_per_cm3": 5.96, "volume_Å3_per_atom": 40.15, "magnetic_order": "ferromagnetic", "kind_of_order_is_decided_in_this_method": false, "net_moment_μB_per_formula_unit": 9.0, "formation_energy_with_spin_orbit_eV_per_atom": -1.339, "band_gap_with_spin_orbit_eV": 0.18, "dimensions_of_bonding": 3, "is_polar": false, "nearest_neighbours_Å": {"U–Te": 3.21, "Ac–Te": 3.31, "Rb–Te": 3.58}, "neighbours": {"Rb1": "6 Te at 3.58 Å [RbTe₆ octahedron, angles 79 to 101°]", "Rb2": "6 Te at 3.67 Å [RbTe₆ octahedron, angles 79 to 101°]", "Ac": "6 Te at 3.31 Å [AcTe₆ octahedron, angles 86 to 94°]", "U": "6 Te (4 at 3.21 and 2 at 3.22 Å) [UTe₆ octahedron, angles 86 to 94°]", "Te1": "3 U at 3.22 Å and 3 Rb at 3.67 Å", "Te2": "2 U at 3.21 Å, 1 Ac at 3.31 Å and 3 Rb (1 at 3.58 and 2 at 3.67 Å)"}, "lowest_mixture_of_other_formulas": [{"formula": "RbUTe2", "space_group": "R-3m", "share_of_atoms": 0.75, "formation_energy_eV_per_atom": -1.246, "structure_is_from": "Alexandria"}, {"formula": "RbAcTe2", "space_group": "R-3m", "share_of_atoms": 0.25, "formation_energy_eV_per_atom": -1.763, "structure_is_by_analogy": true}], "energy_above_that_mixture_meV_per_atom": 5}, "structure": {"cell": {"a": 9.373, "c": 25.325}, "sites": [["Rb", "3a", 0, 0, 0], ["Rb", "9e", 0.5, 0, 0], ["Ac", "3b", 0, 0, 0.5], ["U", "9d", 0.5, 0, 0.5], ["Te", "6c", 0, 0, 0.2353], ["Te", "18h", 0.1617, 0.8383, 0.0963]], "relaxed_in": "r²SCAN+rVV10", "before_relaxation": {"source": "a calculated one from the Alexandria database", "space_group": "R-3m", "cell": {"a": 9.283, "c": 25.806}, "sites": [["Rb", "3a", 0, 0, 0], ["Rb", "9e", 0.5, 0, 0], ["Ac", "3b", 0, 0, 0.5], ["U", "9d", 0.5, 0, 0.5], ["Te", "6c", 0, 0, 0.2329], ["Te", "18h", 0.1598, 0.8402, 0.0978]]}}, "notes_on_the_results": {"notes": ["Through its 6 Te, Ac shares edges with 6 U. Through its 6 Te, U shares edges with 2 Ac and 4 U. That count leaves out Rb.", "The magnetic order is undecided, since the lowest states are too close to rank with confidence.", "The gap depends on the order: in r²SCAN+rVV10 and on the same k-points, another state, with opposed spins and no net moment, has a gap that is 0.10 eV wider.", "The magnetic order is in doubt, since the runs that ranked the orders may have filled the orbitals differently.", "Whether the band gap is direct is left open, since the calculated cell is nearly 4 copies of a smaller one, whose bands it folds together.", "In r²SCAN+rVV10, a gap as narrow as this crystal's is often half the real one, or less.", "A run with spin–orbit coupling can settle in several states, so it was started both afresh and from the saved density of a run without the coupling. The start from the density gives the values with the coupling, since it ended 12 meV per uranium atom below the fresh start, which had no gap, or one under 0.05 eV. These starts can't rule out a still lower state. Each run that read the density was on the DFT code, and its time includes a repeat of the run that saved it."]}, "run_times": {"relaxation_and_ground_state": ["The learned potential PET-OMat, first guess at the structure, which DFT may not use (16 atoms): 8 s on 4 vCPUs (AMD EPYC).", "r²SCAN+rVV10 single point, 3 runs (16 atoms): from 82 s (3×3×3 k-mesh, light settings) to 9.9 min (3×3×3 k-mesh, spin-polarised, light settings) on 4 vCPUs (Intel Xeon), summing to 15 min.", "r²SCAN+rVV10 single point, 7 runs (spin-polarised): from 97 s (16 atoms, 50 k-points, light settings) to 40 min (32 atoms, 32 k-points, light settings) on 16 vCPUs (Intel Xeon), summing to 93 min.", "r²SCAN+rVV10 relaxation, 3 runs (spin-polarised): from 12 min (16 atoms, 4×4×4 k-mesh, 2 steps) to 20 min (16 atoms, 50 k-points, 8 steps) on 16 vCPUs (Intel Xeon), summing to 44 min.", "r²SCAN+rVV10 relaxation, 2 runs (32 atoms, spin-polarised, 2 steps): 15 min (32 k-points) and 19 min (25 k-points) on 32 vCPUs (Intel Xeon).", "r²SCAN+rVV10 relaxation, with its SCF unconverged, 2 runs (spin-polarised): 6.4 min (16 atoms, 4×4×4 k-mesh) and 9.2 min (32 atoms, 32 k-points) on 16 vCPUs (Intel Xeon).", "r²SCAN+rVV10 single point with band energies, 3 runs (16 atoms, spin-polarised): from 6.7 min (25 k-points, bands at 10 k-points) to 12 min (4×4×4 k-mesh, bands at 32 k-points) on 16 vCPUs (Intel Xeon), summing to 28 min.", "r²SCAN+rVV10+SOC single point with band energies, 3 runs (16 atoms, 25 k-points): from 13 min (bands at 10 k-points) to 26 min (with a search for the band edges over many further k-points) on 16 vCPUs (Intel Xeon), summing to 57 min.", "Together these used 82 vCPU-hours."]}}